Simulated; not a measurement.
{"formula": "LaSe2F", "space_group": "P-1", "property": "orbital make-up of the electronic states", "method": {"name": "r²SCAN, with Löwdin's projections of the states", "program": "our DFT code", "known_error": "In our tests on 61 crystals, our DFT code and VASP agreed within 0.05 eV on a centre and 1 point on a share nine times in ten, but another choice of orbitals often changes a share by 10 to 60% of itself, and typically moves a centre by 0.1 eV, or by 0.3 for an early metal's d and 0.7 for a metal's p."}, "notes": ["Our DFT code projects the states on free atoms' orbitals, made orthogonal by Löwdin's method, and our own script averages over energy, so counts and shares are approximate.", "A shell's centre is the mean energy of the middle 80% of its filled states, over all its element's atoms, and its marks are the means around their 10% and 90% points. Its count includes its share of the bonds, so a formally empty shell has one too.", "What a shell has below the lowest energy that is counted, as in the 2s bands of N, O and F, is left out, so its count can be short.", "Energies are from the valence-band top, and states are counted down to −12 eV. A shell may have gaps between its marks, so its centre is a mean and needn't be a level. Weight in a distant band can pull a mark far out, and the centre too.", "The shares of the highest filled and the lowest empty state are means over any states that are degenerate with them. Those within 0.3 eV can differ, since a flatter band nearby can outweigh that state.", "The rest of the states lies in shells that aren't named, such as most elements' outer s, or in no orbital, as between the atoms. Most metals' empty p shells aren't projected on, so their neighbours' counts and shares take in part of that weight.", "The d shell of La is wide enough to take in part of the neighbours' states, so its weight in the filled states can be too high.", "The f shell of La is empty in the free atom, so its count is mixed in from other states, and its weight in the filled states depends much on the projection.", "r²SCAN puts the empty f levels of La too low, so their share of the lowest empty states can be too high.", "These states are calculated without spin–orbit coupling, which would split Se 4p.", "The remaining notes are on the crystal's structure and ground state.", "The gap in r²SCAN is typically 20 to 30% too narrow, by our tests."], "values": {"filled_shells": {"La 5d": {"electrons_per_atom": 1.3, "centre_eV": -3.44, "lower_mark_eV": -7.8, "upper_mark_eV": -0.7}, "La 4f": {"electrons_per_atom": 0.2, "centre_eV": -2.87, "lower_mark_eV": -6.1, "upper_mark_eV": -0.5}, "Se 4p": {"electrons_per_atom": 4.3, "centre_eV": -2.27, "lower_mark_eV": -4.2, "upper_mark_eV": -0.6}, "F 2p": {"electrons_per_atom": 5.4, "centre_eV": -5.7, "lower_mark_eV": -6.4, "upper_mark_eV": -4.7}}, "shares_within_0.3_eV_of_the_valence_band_top_percent": {"Se 4p": 84, "La 5d": 11, "La 4f": 3, "F 2p": 1, "the rest": 2}, "shares_within_0.3_eV_of_the_conduction_band_bottom_percent": {"Se 4p": 78, "La 5d": 7, "La 4f": 5, "the rest": 9}, "shares_of_the_highest_filled_state_percent": {"Se 4p": 85, "La 5d": 8, "La 4f": 5, "the rest": 1}, "shares_of_the_lowest_empty_state_percent": {"Se 4p": 80, "La 5d": 6, "La 4f": 5, "the rest": 9}}, "structure": {"cell": {"a": 4.219, "b": 5.843, "c": 8.449, "alpha": 94.98, "beta": 97.52, "gamma": 110.47}, "sites": [["La", "2i", 0.2049, 0.0214, 0.2928], ["Se", "2i", 0.0732, 0.5409, 0.6457], ["Se", "2i", 0.4815, 0.1938, 0.9745], ["F", "2i", 0.315, 0.085, 0.5815]], "relaxed_in": "r²SCAN", "starting_structure": "a calculated one from the Alexandria database"}, "ground_state": {"method": "r²SCAN", "program": "our DFT code", "energy_above_hull_meV_per_atom": 67, "magnetic_order": "none"}, "run_times": {"this_property": ["Our DFT code, r²SCAN single point with density of states (8 atoms, 105 k-points, 980-point k-mesh for the density of states): 25 s on 16 vCPUs (AMD EPYC)."]}}